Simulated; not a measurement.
{"formula": "Rb2MgMnBr6", "space_group": "R-3m", "property": "band gap", "method": {"name": "HSE06, without phonons or spin–orbit coupling", "program": "dft"}, "notes": ["Whether the gap is direct is judged in the zone of the magnetic cell, which is twice as large as the crystal's primitive cell and folds its bands.", "Excitations within a partly filled d shell can absorb light far below this gap.", "The remaining notes are on the crystal's structure and ground state.", "r²SCAN+U+rVV10 can choose the wrong magnetic order, or give one to a crystal that really has none."], "values": {"band_gap_eV": 4.23, "gap_type": "direct", "least_direct_gap_eV": 4.23, "sizes_of_the_largest_moments_within_atomic_spheres_μB": {"Mn": 4.54}}, "structure": {"cell": {"a": 7.471, "c": 37.694}, "sites": [["Rb", "6c", 0, 0, 0.1238], ["Rb", "6c", 0, 0, 0.2925], ["Mg", "6c", 0, 0, 0.4147], ["Mn", "3a", 0, 0, 0], ["Mn", "3b", 0, 0, 0.5], ["Br", "18h", 0.1649, 0.8351, 0.4571], ["Br", "18h", 0.1668, 0.8332, 0.0411]], "relaxed_in": "r²SCAN+U+rVV10 (U = 1.7 eV on Mn)", "starting_structure": "a calculated one from the Alexandria database"}, "ground_state": {"method": "r²SCAN+U+rVV10", "program": "dft", "energy_above_hull_meV_per_atom": 14, "band_gap_eV": 3.69, "magnetic_order": "antiferromagnetic"}, "notes_on_the_results": {"on_the_method": {"known_error": "We have no test on such salts of divalent manganese, and in our tests on ten ionic halides without moments, to which it gave 4 to 6 eV, HSE06 was 1.1 to 2.6 eV narrower than the measured band gap."}}, "run_times": {"this_property": ["HSE06 single point with band energies (40 atoms, 9 k-points, bands at 8 k-points, spin-polarised): 3.9 min on 32 vCPUs (Intel Xeon)."]}}